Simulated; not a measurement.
{"formula": "LiSn2SbTe4", "space_group": "P2/m", "property": "Mössbauer parameters", "of": {"nucleus": "121Sb"}, "method": {"name": "r²SCAN+rVV10", "program": "dft", "known_error": "In our tests its isomer shifts missed 16 measured ones by 0.5 mm/s on average, and its quadrupole couplings missed 83 measured ones of various elements, three of them Sb's, by 10% in the median."}, "notes": ["The parameters are for atoms at rest. Velocities are for the γ ray of 37.13 keV. The coupling is eQVzz, for the ground level's tabulated quadrupole moment Q of −543 mb (Stone, IAEA, INDC(NDS)-0833, 2021).", "The isomer shift is against InSb, from the density at the nucleus by a straight line that is fitted to the measured shifts of 16 sites. In our tests that line put InSb itself at +0.47 mm/s, and not at zero. How well it ranks similar crystals hasn't been tested.", "Spin–orbit coupling is left out, which can move the gradients at and beside Sn, Sb and Te. In our tests it moved some heavy elements' by next to nothing, and Bi's in Bi₂Se₃ by over half."], "structure": {"cell": {"a": 7.556, "b": 4.393, "c": 7.56, "beta": 109.08}, "sites": [["Li", "1a", 0, 0, 0], ["Sn", "1f", 0, 0.5, 0.5], ["Sn", "1g", 0.5, 0, 0.5], ["Sb", "1e", 0.5, 0.5, 0], ["Te", "2m", 0.2451, 0, 0.7595], ["Te", "2n", 0.2424, 0.5, 0.2392]], "relaxed_in": "r²SCAN+rVV10", "starting_structure": "a calculated one from the Alexandria database"}, "values": {"sites": {"Sb": {"isomer_shift_mm_per_s": -5.76, "quadrupole_coupling_mm_per_s": 1.05, "Vzz_1e21_V_per_m2": -2.4, "asymmetry": 0.4, "Vzz_axis": "along c"}}}, "ground_state": {"method": "r²SCAN+rVV10", "program": "dft", "energy_above_hull_meV_per_atom": 23, "magnetic_order": "none"}, "notes_on_the_results": {"notes": ["By Löwdin's projections, Sb's valence shell holds 1.91 s and 2.78 p electrons, of which the p orbital along the axis of Vzz holds 0.94 electrons, and the two across it 0.92 each on average. These counts move charge from anions to cations, so they compare only between sites with like neighbours, and to about 0.03 electron. In our tests an imbalance of under 0.2 electron followed the gradient poorly. In a few test crystals an s electron was worth about −19 mm/s of shift, and a p electron +1."]}, "run_times": {"this_property": ["r²SCAN+rVV10 single point with electric field gradients, 2 runs (8 atoms): 15 s (864 k-points) and 33 s (1,760 k-points) on 16 vCPUs (Intel Xeon).", "r²SCAN+rVV10 single point (8 atoms, 384 k-points): 16 s on 16 vCPUs (Intel Xeon).", "Together these used 17 vCPU-minutes."]}}